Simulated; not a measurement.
{"formula": "K3La3USe8", "space_group": "R-3m", "property": "effective masses", "method": {"name": "r²SCAN+rVV10 without spin–orbit coupling or phonons, as the bare bands' conductivity masses, averaged over each edge's carriers at 300 K", "program": "The DFT code and BoltzTraP2 26.3.1"}, "notes": ["A carrier's mass is the harmonic mean over directions.", "The distance to the next band is the least at one k-point, among the states within 0.1 eV of the edge.", "The masses are averaged over magnetic domains.", "The moments are held in their order, which a real crystal may have lost at 300 K. Another order, even of nearly the same energy, can halve or double a heavy mass.", "Values are capped at 50 mₑ. A heavier mass is only rough, and the interpolation's noise can make it far too light.", "In reality an actinide's 5f bands are much changed by spin–orbit coupling and by correlation, which are left out, so the figures for any edge that is made of them are only a rough guide.", "The remaining notes are on the crystal's structure and ground state.", "A partly filled 5f shell has several states in r²SCAN, and a calculation can end in one that is up to 0.1 eV per atom above the lowest, with another gap and another ranking of the magnetic orders.", "The ground state's moments on uranium are the spins alone, without the orbital moments that spin–orbit coupling brings. The real moments on uranium, and their order, may be quite different, or they may vanish.", "r²SCAN puts the filled 5f levels of uranium too high and the empty ones too low, so the real gap may be much wider than r²SCAN's.", "With spin–orbit coupling a gap in r²SCAN+rVV10 is usually too narrow, so it needn't be nearer the real one than the gap without.", "r²SCAN+rVV10 can choose the wrong magnetic order, or give one to a crystal that really has none."], "caution": "Some of these results are doubtful; see the notes after them.", "values": {"electron_mass_mₑ": 21, "electron_masses_by_direction_mₑ": {"in the ab plane": 14, "along c": "over 50"}, "electron_density_of_states_mass_mₑ": 9.7, "effective_density_of_conduction_states_at_300_K_per_cm3": 7.6e+20, "distance_to_the_next_conduction_band_of_its_spin_eV": 0.06, "hole_mass_mₑ": 19, "hole_masses_by_direction_mₑ": {"in the ab plane": 13, "along c": "over 50"}, "hole_density_of_states_mass_mₑ": 9.9, "effective_density_of_valence_states_at_300_K_per_cm3": 7.8e+20, "distance_to_the_next_valence_band_of_its_spin_eV": 0.03}, "structure": {"cell": {"a": 8.739, "c": 22.743}, "sites": [["K", "9d", 0.5, 0, 0.5], ["La", "9e", 0.5, 0, 0], ["U", "3a", 0, 0, 0], ["Se", "6c", 0, 0, 0.2614], ["Se", "18h", 0.1588, 0.8412, 0.0685]], "relaxed_in": "r²SCAN+rVV10", "starting_structure": "a calculated one from the Alexandria database"}, "ground_state": {"method": "r²SCAN+rVV10", "program": "dft", "energy_above_hull_meV_per_atom": 32, "magnetic_order": "antiferromagnetic", "kind_of_order_is_decided_in_this_method": false}, "notes_on_the_results": {"notes": ["Electrons: 14.1 mₑ in the ab plane and 1100 along c, with a harmonic mean of 21.0. Their density-of-states mass, with all bands and valleys, is 9.73 mₑ. At the edge's own wavevector, the next band of its spin lies 0.21 eV higher. Among the states within 0.1 eV of the edge, that vertical distance falls to about 0.06 eV.", "Holes: 12.9 mₑ in the ab plane and 140 along c, with a harmonic mean of 18.5. Their density-of-states mass, with all bands and valleys, is 9.91 mₑ. At the edge's own wavevector, the next band of its spin lies 0.03 eV lower. Among the states within 0.1 eV of the edge, that vertical distance is no smaller.", "The gap of these bands, 0.94 eV, is well under HSE06's, 2.69, so their edges may be other states than the real ones, or have other shapes.", "The magnetic cell is twice as large as the crystal's primitive cell. That folds the bands, so the next band can be the same one, brought from another wavevector.", "A check of the slopes at some points suggests that the interpolation makes the electrons about 7% too light.", "The remaining notes are on the crystal's structure and ground state.", "The ground state's band edges weren't searched for again with spin–orbit coupling, so its gap with that may be too wide."], "on_the_method": {"known_error": "We have no test on magnets or on bands as narrow as its electrons' and holes', whose masses depend strongly on the functional, and whose real carriers often hop as small polarons."}}, "run_times": {"this_property": ["r²SCAN+rVV10 single point with band energies, 5 runs (30 atoms, 48 k-points, spin-polarised): from 67 s (bands at 1 k-point) to 5.0 min (bands at 140 k-points) on 16 vCPUs, summing to 16 min.", "BoltzTraP2, band interpolation and Boltzmann transport (30 atoms, 10 bands, 131 irreducible k-points): 2 s on 4 vCPUs (Intel Xeon).", "Together these used 4.3 vCPU-hours."]}}